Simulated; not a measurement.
{"defect": "a regular Al atom, as a place where a carrier may trap itself", "place": "2.2 Å into the amorphous Al₂O₃ from interface 2, amorphous InGaZn₄O₇ over amorphous Al₂O₃", "stack": "amorphous Al₂O₃ on amorphous InGaZn₄O₇", "series": ["regular sites of one stack as traps, in a stack of amorphous Al₂O₃ on amorphous InGaZn₄O₇"], "model": "The clean cell has 273 atoms and is 11.0 × 11.0 Å in the plane. It repeats 14 Å of amorphous InGaZn₄O₇ and 11 Å of amorphous Al₂O₃, with no vacuum. The periodic stack has 14 Å of amorphous InGaZn₄O₇ and 11 Å of amorphous Al₂O₃, with two abrupt interfaces and no hydrogen. Both glasses were melted and quenched together, with walls to keep their cations from mixing, on the learned potential NEP89, and then annealed on the learned potential PET-MAD, while a restraint kept the layers from polarising along the normal. This one was chosen from 10 that r²SCAN relaxed, by their energies, gaps, built-in fields and odd coordinations. r²SCAN aged it by keeping whichever of 490 local disturbances lowered it, and relaxed its atoms and its period at a fixed area. The disorder of so small a cell leaves a built-in field of about 0.6 V/nm in the amorphous Al₂O₃, in r²SCAN. It is one model of many possible local structures.", "method": "Plane-wave PAW DFT in our DFT code, with waves that fade out about a cutoff of 510 eV and end at 561, the one k-point (¼, ¼, ¼) and 0.01 eV of Gaussian smearing. The meta-GGA r²SCAN and the screened hybrid HSE06 each relaxed all the atoms, at a fixed lattice. The learned potential PET-MAD, which knows no charge, relaxed 40 starts near this site and proposed 9 forms. Rough neutral single points, and then the relaxed states' orbitals, suggested which charges could be stable with the Fermi level between about -0.2 and 4.1 eV on HSE06's scale below. No charge past ±4 was tried, nor past ±2 in a cell that differs from the clean one only by an O atom or an added H. r²SCAN relaxed the likeliest forms, and some that were built by rule, with the charge 0 or −1. In each charge that it held, it also relaxed any new form among the lowest two that another learned potential found from those forms and 32 or more distortions. That search had two rounds, whose starts and forms are counted together, repeats included. The second had more and other distortions, and handed up to twice as many forms to r²SCAN. HSE06 relaxed the lowest of them and further starts, with the charge 0 or −1. Each charge's lowest state was then solved again, in every functional, with a free spin and a search for lower electronic states. A charge counts only if it stays at the defect. Its periodic images are removed by this study's own solution of Komsa and Pasquarello's model, with a Gaussian charge and a fitted dipole between layers of calculated permittivity, lined up at the far atoms. As a check, HSE06 relaxed each state again in a cell of twice the area, without that search. A layer's band edges are calculated apart, in the same functional on a k-mesh, and lined up by the potential at its inner atoms. They are the bulk material's, and lack a thin layer's confinement, though a monolayer's are those of the lone sheet. A crystal's have r²SCAN's shift from spin–orbit coupling, which nothing else has, and a glass's lie in the tails of its bands. No energy has vibrations or temperature.", "known_errors": "Against 10 measured levels of dangling bonds at Si and SiC under SiO₂, HSE06 was 0.58 eV off on average (28% of the gap). That failed our check, as it did no better between like cases than predicting no change. On Si its +1/0 levels were on average 0.31 eV too low (28%), and its 0/−1 levels 0.13 eV too high (12%). On SiC those of a C adatom over a second-layer C, which may not be the measured centre, were 2.01 eV too high (62%). Against 46 measured levels of main-group defects in bulk crystals, placed in the middle of such stacks' channels, HSE06 gave a value for 43, and was 0.13 eV off on average (7% of the gap). That missed our marks, but beat predicting no change between like cases. Against 24 measured levels of transition metals placed likewise, HSE06 was 0.18 eV off on average (13% of the gap). That passed our check. Against 9 measured levels in insulators, which are less surely assigned, HSE06 gave a value for 7, and was 0.54 eV off on average (8% of the insulator's calculated gap), mostly too low. That missed our marks, but beat predicting no change between like cases. Against 36 measured valence offsets at insulators, HSE06 was 0.73 eV off on average (36% of their size), mostly too low. That missed our marks, but beat predicting no change between like cases. HSE06's isotropic hyperfine couplings were a median of 22% from 9 measured ones. That missed our marks, but beat predicting no change between like cases. A 4×4 k-mesh moved r²SCAN's formation energies of seven defects by up to 0.03 eV (about 1%) in a stack on Si that is 12 Å wide, and a Si vacancy's by 0.18 eV (about 5%) in one of 11 Å. The search for forms had one round unless the method says two, and it can miss a lower one, above all in a glass. After one round, a harder search put some charge over 0.1 eV lower in r²SCAN in 18 of 70 random defects, by 0.55 eV on average (19% of those formation energies) and up to 1.3. After two, a third round did so in 8 of 50 others, by 0.47 eV on average (23% of those formation energies) and up to 1.0. A state with fewer than two unpaired electrons had our DFT code's light search for lower electronic states, and its standard one lowered none of 180 such states. In 139 defects, VASP's r²SCAN levels on the same structures differed by 0.02 eV on average (0.8% of the first layer's HSE06 gap).", "notes": ["The clean stack has this site as it stands, so the formation energies are only those of charging or reshaping it.", "None of the other charges that were tried gave HSE06 a deep level in that range. This cell can't show a shallow level.", "The defect may have further levels in its own layer's wider gap, since a charge whose orbital lies in the bands of amorphous InGaZn₄O₇ can't be kept on it here."], "conventions": "Edges, levels and orbitals count from each functional's own valence edge of amorphous InGaZn₄O₇, where that layer comes nearest to the defect. A formation energy has the Fermi level there. Atoms keep their numbers in the clean stack. The near atoms' places count from the defect's centre, with z across the layers. Each is at its periodic image nearest that, so a bond may cross the cell's edge. An IAO charge is an atom's charge in our DFT code's intrinsic atomic orbitals.", "the_site_in_the_clean_stack_in_HSE06": {"atoms": [{"atom": "Al169", "bonds_angstrom": ["O 1.732", "O 1.791", "O 1.847", "O 1.883"], "bond_angles_degrees": [94.4, 96.1, 97.1, 97.7, 136.9, 145.2], "iao_charge": 1.38}]}, "band_edges_eV": {"HSE06": {"amorphous InGaZn₄O₇": {"valence": 0.0, "conduction": 2.47}, "amorphous Al₂O₃": {"valence": 0.02, "conduction": 5.46}}, "HISS": {"amorphous InGaZn₄O₇": {"valence": 0.0, "conduction": 3.4}, "amorphous Al₂O₃": {"valence": -0.07, "conduction": 6.44}}, "TASK": {"amorphous InGaZn₄O₇": {"valence": 0.0, "conduction": 2.25}, "amorphous Al₂O₃": {"valence": -0.16, "conduction": 5.96}}, "r²SCAN": {"amorphous InGaZn₄O₇": {"valence": 0.0, "conduction": 1.32}, "amorphous Al₂O₃": {"valence": -0.02, "conduction": 4.35}}}, "lowest held charges as the Fermi level rises through the gap of amorphous InGaZn₄O₇": {"HSE06": ["0"], "HISS": ["0"], "TASK": ["0"], "r²SCAN": ["0"]}, "charge_states": [{"charge": "0", "formation_energy_eV": {"HSE06": 0.0, "HISS": 0.0, "r²SCAN": 0.0}, "in_HSE06": {"net_spin_moment_mu_B": 0, "atoms": [{"atom": "Al169", "bonds_angstrom": {"O100": 1.732, "O109": 1.791, "O129": 1.847, "O198": 1.884}, "bond_angles_degrees": [94.4, 96.0, 97.0, 97.7, 136.9, 145.2], "iao_charge": 1.38, "iao_charge_in_the_clean_stack": 1.38}], "largest_move_of_a_host_atom_angstrom": {"within 5 Å": 0.0, "beyond": 0.02}, "included_correction_for_periodic_images_eV": 0.0, "near_atoms_angstrom": {"Al169": [0.0, 0.0, 0.0], "O100": [-0.58, 0.96, -1.32], "O109": [0.12, 0.16, 1.78], "O129": [-1.4, -1.21, 0.06], "O198": [1.83, 0.23, -0.38], "O135": [-2.42, 1.29, 0.87], "Al165": [0.07, 2.71, -1.15], "Al152": [-2.91, -0.37, 0.66], "Al189": [1.74, 0.0, 2.51], "Al156": [-1.05, -2.93, 0.21], "Al195": [2.61, -0.23, -1.92], "O107": [1.48, 2.91, -0.07], "O266": [1.57, -1.56, -2.4], "O205": [2.44, -1.42, 1.75], "Al184": [2.87, 1.77, 0.31], "In20": [-1.38, 1.24, 2.84], "Al151": [-0.78, 1.04, -3.19]}}, "change of HSE06's formation energy in a cell of twice the area, eV": 0.0}], "charges_tried_and_not_held": {"HSE06": {"−1": "an electron lay in the stack's own empty states, wholly or in part"}, "r²SCAN": {"−1": "an electron lay in the stack's own empty states, wholly or in part"}}, "run_times": ["r²SCAN relaxation in our DFT code, 6 runs (273 atoms): 41 to 571 s each on 16 vCPUs (AMD EPYC, AMD EPYC 9755, Intel Xeon).", "search of the defect's forms with the learned potential PET-MAD, 2 runs (273 atoms): 171 to 233 s each on 16 vCPUs (AMD EPYC).", "r²SCAN single point with a search for lower states in our DFT code, 2 runs (273 atoms): 156 to 167 s each on 16 vCPUs (AMD EPYC).", "r²SCAN rough single points on the proposed forms in our DFT code, 3 runs (273 atoms): 86 to 134 s each on 16 vCPUs (AMD EPYC, Intel Xeon).", "relaxations with a learned potential, and not DFT, 2 runs (273 atoms): 8 to 10 s each on one shared H100.", "HSE06 relaxation in our DFT code, 2 runs (273 atoms): 400 to 1,222 s each on 16 vCPUs (AMD EPYC, Intel Xeon).", "HSE06 single point with a search for lower states in our DFT code (273 atoms): 607 s on 32 vCPUs (AMD EPYC).", "HSE06 relaxation in our DFT code, 2 runs (273 to 546 atoms): 32 to 36 s each on one H100.", "HSE06 single point with a search for lower states in our DFT code (273 atoms): 38 s on one H100.", "HISS single point with a search for lower states in our DFT code (273 atoms): 53 s on one H100.", "HISS single point with a search for lower states in our DFT code (273 atoms): 625 s on 32 vCPUs (AMD EPYC).", "TASK single point with a search for lower states in our DFT code (273 atoms): 13 s on one H100.", "TASK single point with a search for lower states in our DFT code (273 atoms): 135 s on 16 vCPUs (AMD EPYC).", "HSE06 relaxation in our DFT code (546 atoms): 30 s on one H200."]}